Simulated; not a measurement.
{"formula": "AgCuHgSnTe4", "space_group": "I-4", "property": "Seebeck coefficient against doping and temperature", "of": {"carriers": "electrons"}, "method": {"name": "Boltzmann equation at a constant relaxation time, on r²SCAN's bands with spin–orbit coupling and without rVV10", "program": "The DFT code and BoltzTraP2 26.3.1", "known_error": "In our tests on six undoped semimetals at 300 K, it had the wrong sign in four, and missed the measured coefficients by 9 to 177 μV/K. In later tests with the DFT code on ScAs and WSi₂, whose bands overlap by over 1 eV, it had the right signs, and missed their small coefficients by up to 7 μV/K. Our only test on a doped crystal whose bands overlap by over 0.1 eV in r²SCAN was Cu₃SbSe₄, which is really a semiconductor, and there it missed measured coefficients by up to 340 μV/K."}, "notes": ["BoltzTraP2 interpolated the bands from 619 k-points that symmetry leaves distinct, and misses further points near the edges by about 1 meV.", "Each mass is that of one parabolic band with as many electrons and the same conductivity or Seebeck coefficient. Those are of the electrons alone, and count the undoped crystal's own among them.", "The values without an axis are for grains of all orientations side by side.", "While one sign of carrier conducts, the coefficient depends on how the relaxation time changes with energy, and not on its length. The second set of values has scattering in proportion to the density of states, which in doped crystals missed measurements by more, nearly always falling short, and sometimes had the wrong sign. Among undoped semimetals it had the measured sign in CoSi, NbP, NbAs, TaAs and ScAs, but on r²SCAN's bands not in Fe₂VAl.", "Doping only moves the Fermi level in the static crystal's bands, which is crude at 10²¹ per cm³. Phonon drag and polarons are left out, and whether the crystal can be so doped or so heated isn't calculated.", "The remaining notes are on the crystal's structure and ground state.", "r²SCAN+rVV10 puts Cu's and Ag's filled d levels too high, so such a compound's gap is typically 0.6 to 1.1 eV too narrow, and can close."], "caution": "Some of these results are doubtful; see the notes after them.", "structure": {"cell": {"a": 6.367, "c": 12.411}, "sites": [["Ag", "2a", 0, 0, 0], ["Cu", "2b", 0, 0, 0.5], ["Hg", "2c", 0, 0.5, 0.25], ["Sn", "2d", 0, 0.5, 0.75], ["Te", "8g", 0.2331, 0.2397, 0.6133]], "relaxed_in": "r²SCAN+rVV10", "starting_structure": "a calculated one from the Open Quantum Materials Database"}, "values": {"net_doping_per_cm3": [1e+18, 1e+19, 1e+20, 1e+21], "seebeck_coefficient_microvolt_per_K": {"300 K": [-12, -17, -44, -15], "600 K": [-28, -33, -69, -32], "900 K": [-33, -38, -74, -46]}, "seebeck_coefficient_with_scattering_by_density_of_states_microvolt_per_K": {"300 K": [-56, -59, -22, 24], "600 K": [-65, -65, -42, 33], "900 K": [-61, -60, -47, 35]}, "seebeck_coefficient_by_axis_microvolt_per_K": {"a": {"300 K": [-17, -21, -44, -20], "600 K": [-34, -39, -70, -39], "900 K": [-41, -46, -79, -53]}, "c": {"300 K": [-2, -7, -44, 0], "600 K": [-13, -20, -64, -12], "900 K": [-15, -20, -61, -25]}}, "conductivity_over_relaxation_time_1e18_per_ohm_m_s": {"300 K": [7.2, 7.3, 12, 58], "600 K": [9.3, 9.5, 13, 56], "900 K": [12, 13, 15, 52]}, "conductivity_over_relaxation_time_by_axis_1e18_per_ohm_m_s": {"a": {"300 K": [7.5, 7.6, 13, 65], "600 K": [9.7, 9.9, 14, 63], "900 K": [13, 13, 16, 59]}, "c": {"300 K": [6.7, 6.7, 11, 43], "600 K": [8.6, 8.7, 12, 41], "900 K": [11, 11, 13, 38]}}, "undoped_seebeck_coefficient_microvolt_per_K": {"300 K": -12, "600 K": -27, "900 K": -32}, "undoped_seebeck_coefficient_with_scattering_by_density_of_states_microvolt_per_K": {"300 K": -56, "600 K": -65, "900 K": -61}, "undoped_seebeck_coefficient_by_axis_microvolt_per_K": {"a": {"300 K": -16, "600 K": -33, "900 K": -40}, "c": {"300 K": -1, "600 K": -12, "900 K": -14}}, "undoped_conductivity_over_relaxation_time_1e18_per_ohm_m_s": {"300 K": 7.2, "600 K": 9.3, "900 K": 12}, "undoped_conductivity_over_relaxation_time_by_axis_1e18_per_ohm_m_s": {"a": {"300 K": 7.5, "600 K": 9.7, "900 K": 13}, "c": {"300 K": 6.7, "600 K": 8.6, "900 K": 11}}, "undoped_carriers_of_each_sign_per_cm3": {"300 K": 3.7e+19, "600 K": 5.2e+19, "900 K": 7.8e+19}, "fermi_level_above_the_conduction_band_bottom_eV": {"300 K": [0.14, 0.15, 0.25, 0.66], "600 K": [0.16, 0.16, 0.25, 0.64], "900 K": [0.17, 0.18, 0.25, 0.61]}, "conductivity_mass_in_electron_masses": {"300 K": [0.2, 0.2, 0.23, 0.49], "600 K": [0.22, 0.23, 0.25, 0.51], "900 K": [0.26, 0.26, 0.28, 0.54]}, "seebeck_mass_in_electron_masses": {"300 K": [0.28, 0.28, 0.35, 0.51], "600 K": [0.32, 0.32, 0.36, 0.53], "900 K": [0.36, 0.36, 0.39, 0.52]}, "highest_power_factor_over_relaxation_time_1e10_W_per_m_K2_s": {"300 K": 2.6, "600 K": 9.0, "900 K": 16}, "doping_at_that_power_factor_per_cm3": {"300 K": 2e+20, "600 K": 3e+20, "900 K": 4e+20}, "seebeck_coefficient_at_that_power_factor_microvolt_per_K": {"300 K": -39, "600 K": -60, "900 K": -74}, "overlap_of_these_bands_eV": 0.2}, "ground_state": {"method": "r²SCAN+rVV10", "program": "dft", "energy_above_hull_meV_per_atom": 10, "magnetic_order": "none"}, "notes_on_the_results": {"notes": ["The undoped crystal's own electrons and holes change the coefficient by 10 μV/K or more up to 10¹⁹ per cm³ at 300 K, up to 10²⁰ at 600 K and up to 10²⁰ at 900 K, and the second set's often at heavier doping and lower temperature too. Those values hang on the overlap, and on giving electrons and holes the same relaxation time. r²SCAN can close a real gap. HSE06 gives these bands a gap of 0.11 eV.", "The bands have an overlap of 0.20 eV, against a gap or overlap of under 0.05 eV without spin–orbit coupling. A narrow gap or an overlap can change much with the method, and these results with it.", "Within 0.3 eV of their bottom, the conduction bands have minima at the zone-boundary point k = (0.5, 0.5, 0) (2 valleys) and at Γ (one valley, 0.20 eV higher). Here k is in the reciprocal axes of the conventional cell. Valleys with a barrier of under 15 meV between them count as one.", "If the real crystal has a gap, even HSE06 may leave it too narrow or closed, since the structure was relaxed without one, which can move the bonds that set it.", "The undoped values hang on the overlap, and the coefficient above all on the assumption that electrons and holes have the same relaxation time.", "The highest power factor is sought among the dopings of 10¹⁷ to 10²¹ per cm³ that give the coefficient the carriers' own sign, and leave the Fermi level within 0.5 eV of the overlap. At 300, 600 and 900 K its coefficient is under 100 μV/K in size, so the carriers' own conduction of heat would leave a poor thermoelectric."]}, "run_times": {"this_property": ["r²SCAN single point, 2 runs (8 atoms): 12 s (36 k-points) and 45 s (432 k-points) on 4 vCPUs (AMD EPYC).", "r²SCAN single point with band energies, 2 runs (8 atoms, 200 k-points): 17 s (bands at 144 k-points) and 32 s (bands at 476 k-points) on 16 vCPUs (AMD EPYC).", "r²SCAN single point with band energies (8 atoms, 200 k-points, bands at 8 k-points): 38 s on 4 vCPUs (Intel Xeon).", "r²SCAN+SOC single point with band energies, 4 runs (8 atoms, 200 k-points): from 37 s (bands at 26 k-points) to 2.1 min (bands at 263 k-points) on 16 vCPUs (AMD EPYC), summing to 6.1 min.", "BoltzTraP2, band interpolation and Boltzmann transport (8 atoms, 12 bands, 619 irreducible k-points): 14 s on 4 vCPUs (AMD EPYC).", "BoltzTraP2, band interpolation and search for valleys (8 atoms, 12 bands, 619 irreducible k-points): 12 s on 4 vCPUs (AMD EPYC).", "Together these used 2.0 vCPU-hours."]}}